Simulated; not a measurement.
{"formula": "CH3NH3SnI3", "space_group": "Pm", "property": "spin–orbit splittings at the band edges", "method": {"name": "r²SCAN with spin–orbit coupling", "program": "dft", "known_error": "In our tests on 11 semiconductors with no atom heavier than tellurium, r²SCAN's split-off energies were typically 5% under the measured ones (in Carrier and Wei, arXiv:cond-mat/0403409), while its gaps are usually too narrow, and its spin splittings have had only one test against measurement (Sakano et al., arXiv:1205.3005)."}, "notes": ["The bands, and so the gap, were made self-consistent with spin–orbit coupling, with no atom moved.", "Coordinates of k are in the reciprocal axes of the conventional cell.", "The remaining notes are on the crystal's structure and ground state.", "Another structure of this formula may hold other molecules, as an isomer does, and then isn't a form of the same compound.", "The ground state's two gaps alone don't show whether spin–orbit coupling has inverted the bands.", "With spin–orbit coupling a gap in r²SCAN+rVV10 is usually too narrow, unless the bands are inverted, so it needn't be nearer the real one than the gap without."], "caution": "Some of these results are doubtful; see the notes after them.", "values": {"r²SCAN_gap_without_the_coupling_eV": 0.58, "r²SCAN_gap_with_the_coupling_eV": 0.27, "valence_top_at": "near k = (0.5, 0.49, −0.5)", "conduction_bottom_at": "near k = (0.49, 0.5, −0.51)", "valence_spin_splitting_meV": 8, "valence_spin_splitting_coefficient_α_eV_Å": 0.79, "conduction_spin_splitting_meV": 38, "conduction_spin_splitting_coefficient_α_eV_Å": 1.3}, "structure": {"cell": {"a": 6.243, "b": 6.178, "c": 6.251, "beta": 93.44}, "sites": [["N", "1a", 0, 0, 0], ["H", "1a", 0.1607, 0, 1.0434], ["H", "1a", 0.6985, 0, 0.1332], ["H", "2c", 0.9703, 0.1347, 0.9055], ["H", "2c", 0.9039, 0.1447, 0.2841], ["Sn", "1b", 0.4181, 0.5, 0.6261], ["C", "1a", 0.8665, 0, 0.19], ["I", "1a", 0.4337, 0, 0.6406], ["I", "1b", 0.3799, 0.5, 0.152], ["I", "1b", 0.9073, 0.5, 0.6695]], "relaxed_in": "r²SCAN+rVV10", "starting_structure": "a calculated one from the Alexandria database"}, "ground_state": {"method": "r²SCAN+rVV10", "program": "dft", "energy_above_hull_meV_per_atom": 41, "magnetic_order": "none"}, "notes_on_the_results": {"notes": ["In so narrow a gap the coupling may have inverted the bands, which this calculation doesn't check.", "r²SCAN's gap with the coupling, 0.27 eV, is well under HSE06's, 0.79, which can make the spin splittings many times too large.", "Without the coupling, neither edge is a threefold level that lies clear of the other bands, so no split-off energy is given.", "Spins at the valence edge: the band's two branches lie 8.3 meV apart. The edge lies 0.005 Å⁻¹ from the zone-boundary point k = (0.5, 0.5, −0.5), where time reversal makes them meet, and 1.3 meV higher than the band there. Near that point they part by 2αk, with a linear coefficient α of 0.79 eV Å along [0 1 0], 0.20 along [1 0 −3], and next to nothing at right angles to both. The spins keep mostly to one axis, roughly along [2 0 3]. Their component along it makes up 94% of their squared length, with each direction of k weighted by its splitting squared. Rashba's pattern makes up 38% of the spins' squared length, with the same weights.", "Spins at the conduction edge: the band's two branches lie 38 meV apart. The edge lies 0.015 Å⁻¹ from the zone-boundary point k = (0.5, 0.5, −0.5), where time reversal makes them meet, and 9.8 meV lower than the band there. Near that point they part by 2αk, with a linear coefficient α of 1.30 eV Å along [1 0 1], 0.99 along [0 1 0], and next to nothing at right angles to both. The spins turn the opposite way to k as k goes round the point, in Dresselhaus's pattern. Their component along any one axis makes up at most 77% of their squared length, with each direction of k weighted by its splitting squared. But the spin–orbit field that splits the branches keeps less to one axis than the spins do, since they follow it more fully along some axes than along others. The field's share, which is the largest α² over the sum of α² along α's three principal axes, is 64%, and counts as the overall share. Rashba's pattern makes up 14% of the spins' squared length, with the same weights.", "The remaining notes are on the crystal's structure and ground state.", "The crystal's relaxation moved far from the starting structure.", "The crystal's strongest bonds, judged by their lengths, formed layers before its relaxation, and now form a three-dimensional network.", "Another structure of this formula, one from the Materials Project in space group Pnma, lies 5 meV per atom below the crystal.", "At its size, the gap in r²SCAN+rVV10 is typically 20 to 40% too narrow, by our tests, and can be under half the real one."]}, "run_times": {"this_property": ["r²SCAN single point, 2 runs (12 atoms): 13 s (36 k-points) and 31 s (150 k-points) on 4 vCPUs (Intel Xeon).", "r²SCAN single point with band energies (12 atoms, 96 k-points, bands at 180 k-points): 6 s on 16 vCPUs (AMD EPYC).", "r²SCAN single point with band energies, 4 runs (12 atoms, 96 k-points): from 18 s (bands at 5 k-points) to 25 s (bands at 15 k-points) on 4 vCPUs (Intel Xeon), summing to 91 s.", "r²SCAN+SOC single point with band energies (12 atoms, 72 k-points, with a search for the band edges over many further k-points): 69 s on 16 vCPUs (Intel Xeon).", "Together these used 29 vCPU-minutes."]}}